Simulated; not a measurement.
{"material": "amorphous Ti₈₄Zr₁₆ oxide", "nominal_atomic_percent": {"O": 66.67, "Ti": 28.0, "Zr": 5.33}, "how_its_cells_were_made": "The learned potential PET-MAD-S 1.6 cooled 6 melts of about 100 atoms (starting temperature 2900 to 3200 K) at 64 to 71 K/ps, with its pressure corrected to DFT's, to 45% of their starting temperature, and then to 300 K in a few ps. VASP, in r²SCAN+rVV10 without spin, then relaxed each glass's atoms and volume at 0 K. Springs kept the hot anions from pairing. So fast a quench leaves more disorder than a real glass has, and the composition may really crystallise or unmix.", "cell": "Number 5 of 6. One cell's values scatter about the glass's.", "atoms_in_the_cell": {"O": 68, "Ti": 28, "Zr": 6}, "structure": {"method": "A learned potential's quench, last relaxed in r²SCAN+rVV10 by our DFT code.", "cubic_cell_side_angstrom": 10.428, "positions_angstrom": {"O": [[10.34, 9.92, 5.09], [7.67, 9.01, 6.16], [1.95, 6.7, 3.29], [5.24, 9.09, 5.75], [2.37, 2.74, 6.84], [9.92, 7.47, 7.35], [2.31, 7.02, 8.24], [4.44, 6.5, 4.98], [7.19, 9.93, 0.45], [8.57, 4.5, 6.6], [4.11, 1.64, 8.52], [4.18, 6.2, 10.1], [8.08, 5.61, 3.56], [9.86, 7.34, 4.66], [2.62, 4.35, 4.3], [3.18, 0.68, 5.82], [9.37, 8.52, 0.94], [10.36, 3.56, 9.81], [4.6, 7.68, 7.75], [1.4, 1.87, 4.17], [2.94, 4.84, 1.95], [6.55, 0.9, 5.08], [6.91, 7.62, 8.74], [6.71, 5.34, 9.91], [4.75, 8.89, 0.02], [1.33, 1.66, 9.12], [1.01, 10.17, 7.4], [1.29, 5.7, 10.37], [7.25, 7.21, 1.29], [3.24, 9.86, 8.79], [8.8, 9.45, 8.95], [9.0, 2.21, 4.88], [4.25, 0.68, 1.04], [10.32, 4.5, 4.31], [2.73, 9.37, 3.28], [1.06, 0.34, 1.02], [8.15, 4.04, 1.13], [5.07, 3.74, 0.72], [5.41, 5.13, 3.06], [0.29, 8.67, 2.83], [2.56, 8.35, 0.94], [2.41, 2.73, 0.8], [8.05, 2.79, 8.71], [4.03, 5.21, 7.14], [0.29, 3.65, 1.84], [2.63, 8.49, 5.63], [5.18, 9.76, 3.34], [7.0, 2.03, 2.63], [8.05, 9.76, 3.11], [6.93, 3.78, 4.63], [6.64, 6.25, 6.39], [1.57, 6.35, 5.74], [6.92, 7.64, 4.02], [8.52, 0.83, 7.35], [9.05, 1.24, 0.17], [5.75, 3.78, 8.33], [10.1, 6.03, 2.06], [4.49, 7.3, 2.24], [0.98, 8.42, 9.64], [6.18, 10.22, 8.36], [10.41, 2.64, 7.03], [2.82, 3.94, 8.93], [6.32, 1.64, 10.08], [4.14, 2.22, 3.4], [4.67, 2.91, 5.78], [0.53, 5.17, 7.78], [9.55, 1.5, 2.53], [9.29, 6.34, 9.83]], "Ti": [[1.05, 4.9, 2.95], [7.99, 0.7, 1.79], [7.91, 8.33, 10.25], [9.72, 4.96, 0.53], [0.79, 9.02, 1.05], [10.24, 1.05, 4.18], [0.41, 6.83, 8.86], [6.71, 9.49, 4.51], [6.48, 5.91, 4.61], [3.74, 9.73, 4.81], [6.84, 3.44, 9.92], [3.1, 8.16, 9.54], [2.86, 2.67, 4.94], [6.22, 8.73, 7.34], [3.7, 5.88, 3.47], [7.92, 0.77, 9.17], [8.7, 2.72, 6.78], [4.86, 0.3, 9.67], [0.63, 2.0, 0.39], [5.86, 2.33, 4.35], [1.06, 3.47, 8.26], [4.1, 9.09, 1.9], [1.22, 8.03, 4.34], [3.14, 6.77, 6.57], [2.86, 4.89, 0.09], [4.01, 2.45, 1.53], [4.15, 3.31, 7.57], [2.38, 0.76, 7.68]], "Zr": [[10.0, 5.77, 6.01], [5.7, 5.93, 1.18], [9.57, 9.49, 7.0], [8.79, 7.58, 2.83], [8.54, 3.6, 3.26], [5.73, 5.92, 8.18]]}}, "density": {"method": "The volume that VASP's r²SCAN+rVV10 gave after the learned potential's quench.", "known_error": "It was 4% from the measured density (root mean square) in 45 oxide glasses and dense films.", "g_per_cm3": 4.36}, "thermal_conductivity": {"method": "Calculated by the harmonic theory of Allen and Feldman, in r²SCAN+rVV10 without spin, by our plane-wave PAW DFT code. That relaxed the cell's atoms again at its volume, to 0.003 eV/Å, and found its force constants by perturbation theory, at 500 eV and Γ. They were interpolated to 4×4×4 wavevectors, with the long-ranged forces of the Born charges. A mode's diffusivity sums its couplings to the others by the heat flux, and we gave that sum's delta function a Gaussian's standard deviation of 1.2 meV, which is four spacings of the lower half of the modes. The modes have Bose–Einstein statistics, and the structure is frozen at every temperature. Anharmonicity, the long free paths of sound waves, any electrons' heat and a film's interfaces are left out.", "known_error": "It usually reads low, and it failed its check on films. For about 55 bulk oxide glasses at room temperature, it gave a median 0.8 of the measured value, and 0.65 to 1.1 for eight in ten. About a quarter of those were measured as diffusivities, which we multiplied by our own heat capacities. For 19 oxide and nitride films the median was 0.8 too, but that range was 0.5 to 1.6, and it predicted the changes between one laboratory's films no better than assuming none. In–Zn and In–Ga–Zn oxides read 0.45 to 0.75, and no oxide of Hf or Zr could be checked. Other temperatures are nearly unchecked, and the cold values can be much lower still, as Si₃N₄'s was at 100 K.", "at_300_k_w_per_m_k": 1.24, "along_x_y_and_z_at_300_k_w_per_m_k": [1.14, 1.25, 1.33], "by_temperature_w_per_m_k": {"100 K": 0.542, "150 K": 0.812, "200 K": 1.01, "250 K": 1.14, "300 K": 1.24, "400 K": 1.36, "500 K": 1.43, "600 K": 1.47}}, "dielectric_response": {"method": "Perturbation theory in r²SCAN+rVV10 by our DFT code, on a shifted 2×2×2 mesh, with the ions' part from the harmonic modes at Γ. One soft mode can dominate that part in a cell.", "known_error": "These weren't themselves checked against measurements. In 356 oxide cells both constants were a median 2% above those of a method in VASP, whose static constant erred by about 25% against measured oxides. That one was 1.6 to 1.8 times too high for five of nine films with much La or Zr, and only 0.4 to 0.6 of the four highest measured constants, those of Nb₂O₅, SrTa₂O₆, LaLuO₃ and a bismuth borate.", "electronic_dielectric_constant": 5.7, "static_dielectric_constant": 33.9, "mean_born_charges_e": {"O": -2.72, "Ti": 5.36, "Zr": 5.77}}, "run_times": ["r²SCAN+rVV10 relaxation, perturbation theory with a field and Allen–Feldman sums in our DFT code (102 atoms): 501 s on 16 vCPUs (AMD EPYC)."]}